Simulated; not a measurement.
{"series": "C in silicides, between the sites", "what_changes": "the host", "about": "These values are gathered from the members' own records, and the series may have further members that aren't given here. A pair of members is compared in the methods that have both. The methods disagree on it if two put it in opposite orders, each by more than any stated margin, and it's otherwise too close to tell if one is within that margin. Signs are counted likewise. A percentage is null where the mean size is within the margin. Agreement between methods doesn't show that they're right.", "quantities": [{"quantity": "the static solution energy from the guest's element, in eV", "methods_and_checks": ["The guest's element is taken as diamond, which is not its standard state. Calculated in VASP, in an ideal crystal, at r²SCAN's structures, which began from learned potentials' searches. The other methods are single points. We found no sound measurement for this sort of guest and host, so these values are unchecked."], "members": [{"member": "C49 TiSi₂", "r²SCAN": 2.43, "r²SCAN+rVV10": 2.47, "PBEsol": 2.46, "RPBE": 2.29}, {"member": "TiSi", "r²SCAN": 1.66, "r²SCAN+rVV10": 1.66, "PBEsol": 1.56, "RPBE": 1.57}, {"member": "TiSi₂", "r²SCAN": 1.97, "r²SCAN+rVV10": 1.98, "PBEsol": 1.91, "RPBE": 1.97}, {"member": "Ti₅Si₃", "r²SCAN": -2.02, "r²SCAN+rVV10": -2.06, "PBEsol": -2.0, "RPBE": -1.81}, {"member": "VSi₂", "r²SCAN": 2.74, "r²SCAN+rVV10": 2.75, "PBEsol": 2.74, "RPBE": 2.73}, {"member": "CoSi", "note": "Its own record lists a doubt.", "r²SCAN": 4.41, "r²SCAN+rVV10": 4.46, "PBEsol": 4.19, "RPBE": 4.0}, {"member": "CoSi₂", "note": "In its lowest form the guest has taken a host atom's site, and pushed that atom out. In the lowest interstitial at least one of the host's atoms has left its own site, which may take a high barrier. The values assume that such an atom stays near, though it may go off altogether and leave the guest with a vacancy. By the quicker settings, the guest in the undisturbed crystal lies about 0.9 eV higher, and would have a higher solution energy, a stronger binding to vacancies and perhaps a lower barrier, by up to that much. Its own record lists a doubt.", "r²SCAN": 2.34, "r²SCAN+rVV10": 2.26, "PBEsol": 2.22, "RPBE": 2.34}, {"member": "NiSi", "r²SCAN": 3.14, "r²SCAN+rVV10": 3.17, "PBEsol": 3.15, "RPBE": 2.97}, {"member": "NiSi₂", "r²SCAN": 3.47, "r²SCAN+rVV10": 3.5, "PBEsol": 3.4, "RPBE": 3.18}, {"member": "Ni₂Si", "r²SCAN": 2.8, "r²SCAN+rVV10": 2.84, "PBEsol": 2.8, "RPBE": 2.61}, {"member": "Ni₃Si", "note": "Its own record lists a doubt.", "r²SCAN": 1.54, "r²SCAN+rVV10": 1.59, "PBEsol": 1.38, "RPBE": 1.37}, {"member": "ZrSi₂", "r²SCAN": 2.67, "r²SCAN+rVV10": 2.72, "PBEsol": 2.8, "RPBE": 2.56}, {"member": "NbSi₂", "r²SCAN": 2.78, "r²SCAN+rVV10": 2.78, "PBEsol": 2.78, "RPBE": 2.78}, {"member": "Mo₃Si", "r²SCAN": 3.6, "r²SCAN+rVV10": 3.64, "PBEsol": 3.58, "RPBE": 3.35}, {"member": "CsCl-type RuSi", "r²SCAN": 3.53, "r²SCAN+rVV10": 3.58, "PBEsol": 3.45, "RPBE": 3.27}, {"member": "RhSi", "r²SCAN": 3.22, "r²SCAN+rVV10": 3.28, "PBEsol": 3.33, "RPBE": 3.09}, {"member": "Pd₂Si", "r²SCAN": 2.5, "r²SCAN+rVV10": 2.52, "PBEsol": 2.6, "RPBE": 2.4}, {"member": "TaSi₂", "r²SCAN": 3.45, "r²SCAN+rVV10": 3.5, "PBEsol": 3.46, "RPBE": 3.27}, {"member": "WSi₂", "note": "Its own record lists a doubt.", "r²SCAN": 4.76, "r²SCAN+rVV10": 4.79, "PBEsol": 4.47, "RPBE": 4.31}, {"member": "IrSi", "r²SCAN": 2.52, "r²SCAN+rVV10": 2.57, "PBEsol": 2.59, "RPBE": 2.35}], "agreement": {"margin": 0.03, "all methods": {"on_each_member's_sign": {"agree": 20, "disagree": 0}, "on_each_pair's_order": {"agree": 179, "disagree": 5, "too_close_to_tell": 6}}, "r²SCAN+rVV10 against r²SCAN": {"on_each_member's_sign": {"agree": 20, "disagree": 0}, "on_each_pair's_order": {"agree": 185, "disagree": 0, "too_close_to_tell": 5}, "mean_difference": 0.0245, "mean_absolute_difference_as_percent_of_the_mean_size": 1.3, "mean_absolute_difference_in_changes_between_members_as_percent_of_their_mean_size": 2.6}, "PBEsol against r²SCAN": {"on_each_member's_sign": {"agree": 20, "disagree": 0}, "on_each_pair's_order": {"agree": 183, "disagree": 1, "too_close_to_tell": 6}, "mean_difference": -0.032, "mean_absolute_difference_as_percent_of_the_mean_size": 2.8, "mean_absolute_difference_in_changes_between_members_as_percent_of_their_mean_size": 9.0}, "RPBE against r²SCAN": {"on_each_member's_sign": {"agree": 20, "disagree": 0}, "on_each_pair's_order": {"agree": 183, "disagree": 2, "too_close_to_tell": 5}, "mean_difference": -0.146, "mean_absolute_difference_as_percent_of_the_mean_size": 5.8, "mean_absolute_difference_in_changes_between_members_as_percent_of_their_mean_size": 12.4}}}, {"quantity": "the static migration barrier in the easiest direction, in eV", "methods_and_checks": ["Calculated in VASP, in an ideal crystal, at r²SCAN's structures, which began from learned potentials' searches. The other methods are single points. A check against measurements of B, C, N or O in compounds had too few cases for a verdict."], "members": [{"member": "C49 TiSi₂", "note": "With vacancies in equilibrium, r²SCAN has at most about 10^-4 of the guests as interstitials at 400 °C.", "r²SCAN": 1.69, "r²SCAN+rVV10": 1.71, "PBEsol": 1.75, "RPBE": 1.58}, {"member": "TiSi", "r²SCAN": 1.5, "r²SCAN+rVV10": 1.52, "PBEsol": 1.56, "RPBE": 1.42}, {"member": "TiSi₂", "note": "Its own record lists a doubt.", "r²SCAN": 1.02, "r²SCAN+rVV10": 1.04, "PBEsol": 1.05, "RPBE": 0.9}, {"member": "Ti₅Si₃", "note": "Its own record lists a doubt.", "r²SCAN": 3.5, "r²SCAN+rVV10": 3.57, "PBEsol": 3.6, "RPBE": 3.27}, {"member": "VSi₂", "r²SCAN": 1.16, "r²SCAN+rVV10": 1.19, "PBEsol": 1.07, "RPBE": 0.89}, {"member": "CoSi", "note": "With vacancies in equilibrium, r²SCAN has at most about 10^-3 of the guests as interstitials at 400 °C. Its own record lists a doubt.", "r²SCAN": 0.63, "r²SCAN+rVV10": 0.63, "PBEsol": 0.62, "RPBE": 0.52}, {"member": "CoSi₂", "note": "In its lowest form the guest has taken a host atom's site, and pushed that atom out. In the lowest interstitial at least one of the host's atoms has left its own site, which may take a high barrier. The values assume that such an atom stays near, though it may go off altogether and leave the guest with a vacancy. By the quicker settings, the guest in the undisturbed crystal lies about 0.9 eV higher, and would have a higher solution energy, a stronger binding to vacancies and perhaps a lower barrier, by up to that much. Its own record lists a doubt.", "r²SCAN": 1.51, "r²SCAN+rVV10": 1.62, "PBEsol": 1.56, "RPBE": 1.16}, {"member": "NiSi", "note": "Its own record lists a doubt.", "r²SCAN": 1.0, "r²SCAN+rVV10": 1.02, "PBEsol": 0.93, "RPBE": 0.87}, {"member": "NiSi₂", "note": "With vacancies in equilibrium, r²SCAN has at most about 10^-3 of the guests as interstitials at 400 °C.", "r²SCAN": 0.53, "r²SCAN+rVV10": 0.54, "PBEsol": 0.49, "RPBE": 0.43}, {"member": "Ni₂Si", "r²SCAN": 0.9, "r²SCAN+rVV10": 0.89, "PBEsol": 0.85, "RPBE": 0.83}, {"member": "Ni₃Si", "note": "Its own record lists a doubt.", "r²SCAN": 2.13, "r²SCAN+rVV10": 2.15, "PBEsol": 2.19, "RPBE": 1.93}, {"member": "ZrSi₂", "note": "With vacancies in equilibrium, r²SCAN has at most about 10^-6 of the guests as interstitials at 400 °C. Its own record lists a doubt.", "r²SCAN": 1.19, "r²SCAN+rVV10": 1.19, "PBEsol": 1.19, "RPBE": 1.13}, {"member": "NbSi₂", "r²SCAN": 1.1, "r²SCAN+rVV10": 1.11, "PBEsol": 0.95, "RPBE": 0.86}, {"member": "Mo₃Si", "note": "With vacancies in equilibrium, r²SCAN has at most about 10^-1 of the guests as interstitials at 400 °C.", "r²SCAN": 0.38, "r²SCAN+rVV10": 0.38, "PBEsol": 0.27, "RPBE": 0.3}, {"member": "CsCl-type RuSi", "note": "With vacancies in equilibrium, r²SCAN has at most about 10^-5 of the guests as interstitials at 400 °C.", "r²SCAN": 1.6, "r²SCAN+rVV10": 1.62, "PBEsol": 1.56, "RPBE": 1.42}, {"member": "RhSi", "r²SCAN": 1.25, "r²SCAN+rVV10": 1.24, "PBEsol": 1.14, "RPBE": 1.11}, {"member": "Pd₂Si", "note": "Its own record lists a doubt.", "r²SCAN": 1.33, "r²SCAN+rVV10": 1.39, "PBEsol": 1.32, "RPBE": 1.18}, {"member": "TaSi₂", "note": "With vacancies in equilibrium, r²SCAN has at most about 10^-2 of the guests as interstitials at 400 °C.", "r²SCAN": 0.82, "r²SCAN+rVV10": 0.79, "PBEsol": 0.57, "RPBE": 0.67}, {"member": "WSi₂", "note": "With vacancies in equilibrium, r²SCAN has at most about 10^-8 of the guests as interstitials at 400 °C. Its own record lists a doubt.", "r²SCAN": 0.81, "r²SCAN+rVV10": 0.82, "PBEsol": 0.95, "RPBE": 0.86}, {"member": "IrSi", "r²SCAN": 1.6, "r²SCAN+rVV10": 1.6, "PBEsol": 1.46, "RPBE": 1.42}], "agreement": {"margin": 0.03, "all methods": {"on_each_member's_sign": {"agree": 20, "disagree": 0}, "on_each_pair's_order": {"agree": 167, "disagree": 7, "too_close_to_tell": 16}}, "r²SCAN+rVV10 against r²SCAN": {"on_each_member's_sign": {"agree": 20, "disagree": 0}, "on_each_pair's_order": {"agree": 183, "disagree": 0, "too_close_to_tell": 7}, "mean_difference": 0.0185, "mean_absolute_difference_as_percent_of_the_mean_size": 1.8, "mean_absolute_difference_in_changes_between_members_as_percent_of_their_mean_size": 4.6}, "PBEsol against r²SCAN": {"on_each_member's_sign": {"agree": 20, "disagree": 0}, "on_each_pair's_order": {"agree": 173, "disagree": 6, "too_close_to_tell": 11}, "mean_difference": -0.0285, "mean_absolute_difference_as_percent_of_the_mean_size": 6.1, "mean_absolute_difference_in_changes_between_members_as_percent_of_their_mean_size": 15.9}, "RPBE against r²SCAN": {"on_each_member's_sign": {"agree": 20, "disagree": 0}, "on_each_pair's_order": {"agree": 170, "disagree": 1, "too_close_to_tell": 19}, "mean_difference": -0.145, "mean_absolute_difference_as_percent_of_the_mean_size": 11.7, "mean_absolute_difference_in_changes_between_members_as_percent_of_their_mean_size": 14.0}}}, {"quantity": "log₁₀ of a lone interstitial's diffusivity in m²/s, in the fastest direction at 400 °C, by transition-state theory with the guest's own vibrations", "methods_and_checks": ["Calculated in VASP, in an ideal crystal, at r²SCAN's structures, which began from learned potentials' searches. The other methods are single points. A check against measurements of B, C, N or O in compounds had too few cases for a verdict."], "members": [{"member": "C49 TiSi₂", "note": "With vacancies in equilibrium, r²SCAN has at most about 10^-4 of the guests as interstitials at 400 °C.", "r²SCAN": -18.3, "r²SCAN+rVV10": -18.4, "PBEsol": -18.7, "RPBE": -17.6}, {"member": "TiSi", "r²SCAN": -17.9, "r²SCAN+rVV10": -18.1, "PBEsol": -18.4, "RPBE": -17.3}, {"member": "TiSi₂", "note": "Its own record lists a doubt.", "r²SCAN": -14.1, "r²SCAN+rVV10": -14.3, "PBEsol": -14.4, "RPBE": -13.2}, {"member": "Ti₅Si₃", "note": "Its own record lists a doubt.", "r²SCAN": -32.3, "r²SCAN+rVV10": -32.8, "PBEsol": -33.0, "RPBE": -30.6}, {"member": "VSi₂", "r²SCAN": -15.3, "r²SCAN+rVV10": -15.5, "PBEsol": -14.5, "RPBE": -13.3}, {"member": "CoSi", "note": "With vacancies in equilibrium, r²SCAN has at most about 10^-3 of the guests as interstitials at 400 °C. Its own record lists a doubt.", "r²SCAN": -11.2, "r²SCAN+rVV10": -11.2, "PBEsol": -10.8, "RPBE": -10.5}, {"member": "CoSi₂", "note": "In its lowest form the guest has taken a host atom's site, and pushed that atom out. In the lowest interstitial at least one of the host's atoms has left its own site, which may take a high barrier. The values assume that such an atom stays near, though it may go off altogether and leave the guest with a vacancy. By the quicker settings, the guest in the undisturbed crystal lies about 0.9 eV higher, and would have a higher solution energy, a stronger binding to vacancies and perhaps a lower barrier, by up to that much. Its own record lists a doubt.", "r²SCAN": -19.2, "r²SCAN+rVV10": -20.0, "PBEsol": -19.4, "RPBE": -16.4}, {"member": "NiSi", "note": "Its own record lists a doubt.", "r²SCAN": -13.7, "r²SCAN+rVV10": -13.8, "PBEsol": -13.1, "RPBE": -12.6}, {"member": "NiSi₂", "note": "With vacancies in equilibrium, r²SCAN has at most about 10^-3 of the guests as interstitials at 400 °C.", "r²SCAN": -10.6, "r²SCAN+rVV10": -10.7, "PBEsol": -10.3, "RPBE": -9.9}, {"member": "Ni₂Si", "r²SCAN": -12.9, "r²SCAN+rVV10": -12.8, "PBEsol": -12.5, "RPBE": -12.4}, {"member": "Ni₃Si", "note": "Its own record lists a doubt.", "r²SCAN": -20.8, "r²SCAN+rVV10": -21.0, "PBEsol": -21.3, "RPBE": -19.3}, {"member": "ZrSi₂", "note": "With vacancies in equilibrium, r²SCAN has at most about 10^-6 of the guests as interstitials at 400 °C. Its own record lists a doubt.", "r²SCAN": -14.5, "r²SCAN+rVV10": -14.5, "PBEsol": -14.5, "RPBE": -14.1}, {"member": "NbSi₂", "r²SCAN": -14.6, "r²SCAN+rVV10": -14.6, "PBEsol": -13.5, "RPBE": -12.8}, {"member": "Mo₃Si", "note": "With vacancies in equilibrium, r²SCAN has at most about 10^-1 of the guests as interstitials at 400 °C.", "r²SCAN": -9.4, "r²SCAN+rVV10": -9.5, "PBEsol": -8.7, "RPBE": -8.8}, {"member": "CsCl-type RuSi", "note": "With vacancies in equilibrium, r²SCAN has at most about 10^-5 of the guests as interstitials at 400 °C.", "r²SCAN": -18.0, "r²SCAN+rVV10": -18.2, "PBEsol": -17.8, "RPBE": -16.7}, {"member": "RhSi", "r²SCAN": -15.2, "r²SCAN+rVV10": -15.1, "PBEsol": -14.4, "RPBE": -14.2}, {"member": "Pd₂Si", "note": "Its own record lists a doubt.", "r²SCAN": -16.3, "r²SCAN+rVV10": -16.8, "PBEsol": -16.2, "RPBE": -15.2}, {"member": "TaSi₂", "note": "With vacancies in equilibrium, r²SCAN has at most about 10^-2 of the guests as interstitials at 400 °C.", "r²SCAN": -11.9, "r²SCAN+rVV10": -11.7, "PBEsol": -10.4, "RPBE": -11.1}, {"member": "WSi₂", "note": "With vacancies in equilibrium, r²SCAN has at most about 10^-8 of the guests as interstitials at 400 °C. Its own record lists a doubt.", "r²SCAN": -12.8, "r²SCAN+rVV10": -12.8, "PBEsol": -13.6, "RPBE": -13.1}, {"member": "IrSi", "r²SCAN": -17.7, "r²SCAN+rVV10": -17.8, "PBEsol": -17.0, "RPBE": -16.4}], "agreement": {"margin": 0.3, "all methods": {"on_each_member's_sign": {"agree": 20, "disagree": 0}, "on_each_pair's_order": {"agree": 164, "disagree": 7, "too_close_to_tell": 19}}, "r²SCAN+rVV10 against r²SCAN": {"on_each_member's_sign": {"agree": 20, "disagree": 0}, "on_each_pair's_order": {"agree": 180, "disagree": 0, "too_close_to_tell": 10}, "mean_difference": -0.145, "mean_absolute_difference_as_percent_of_the_mean_size": 1.2, "mean_absolute_difference_in_changes_between_members_as_percent_of_their_mean_size": 4.9}, "PBEsol against r²SCAN": {"on_each_member's_sign": {"agree": 20, "disagree": 0}, "on_each_pair's_order": {"agree": 172, "disagree": 3, "too_close_to_tell": 15}, "mean_difference": 0.21, "mean_absolute_difference_as_percent_of_the_mean_size": 3.5, "mean_absolute_difference_in_changes_between_members_as_percent_of_their_mean_size": 14.7}, "RPBE against r²SCAN": {"on_each_member's_sign": {"agree": 20, "disagree": 0}, "on_each_pair's_order": {"agree": 168, "disagree": 5, "too_close_to_tell": 17}, "mean_difference": 1.06, "mean_absolute_difference_as_percent_of_the_mean_size": 6.9, "mean_absolute_difference_in_changes_between_members_as_percent_of_their_mean_size": 14.9}}}]}